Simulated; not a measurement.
{"formula": "Ta12WO33", "space_group": "C2", "property": "Seebeck coefficient against doping and temperature", "of": {"carriers": "electrons"}, "method": {"name": "Boltzmann equation at a constant relaxation time, on r²SCAN's bands with spin–orbit coupling", "program": "The DFT code and BoltzTraP2 26.3.1", "known_error": "In our only tests with gaps over 1 eV in r²SCAN, on three oxides and TiCoSb, whose gaps reach 2.2 eV, it fell short of all 14 measured coefficients, typically by a third. Our checks add no k-points between the lines that a note describes, so a value can occasionally be off by several times what they show, above all where many bands cross near an edge, as in a supercell."}, "notes": ["Each mass is that of one parabolic band with as many electrons and the same conductivity or Seebeck coefficient.", "The values without an axis are for grains of all orientations side by side. In so low a symmetry the axes are the conductivity's principal ones, which are found anew at each doping and temperature.", "While one sign of carrier conducts, the coefficient depends on how the relaxation time changes with energy, and not on its length. The second set of values has scattering in proportion to the density of states, which in doped crystals missed measurements by more, nearly always falling short, and sometimes had the wrong sign.", "The highest power factor is sought among the dopings of 10¹⁷ to 10²¹ per cm³ that give the coefficient the carriers' own sign, and leave the Fermi level within 0.5 eV of the gap.", "Doping only moves the Fermi level in the static crystal's bands, which is crude at 10²¹ per cm³. Phonon drag and polarons are left out, and whether the crystal can be so doped or so heated isn't calculated.", "The remaining notes are on the crystal's structure and ground state.", "The gap in r²SCAN is typically 20 to 30% too narrow, by our tests."], "values": {"net_doping_per_cm3": [1e+18, 1e+19, 1e+20, 1e+21], "seebeck_coefficient_microvolt_per_K": {"300 K": [-483, -288, -117, -22], "600 K": [-570, -373, -183, -50], "900 K": [-624, -427, -234, -82]}, "seebeck_coefficient_with_scattering_by_density_of_states_microvolt_per_K": {"300 K": [-423, -230, -73, 51], "600 K": [-516, -319, -135, 31], "900 K": [-568, -371, -178, -5]}, "seebeck_coefficient_by_axis_microvolt_per_K": {"best conducting": {"300 K": [-496, -302, -133, -12], "600 K": [-584, -386, -194, -42], "900 K": [-633, -435, -240, -79]}, "second": {"300 K": [-467, -271, -87, -31], "600 K": [-536, -338, -145, -53], "900 K": [-588, -390, -197, -68]}, "third": {"300 K": [-443, -246, -57, -120], "600 K": [-528, -331, -150, -125], "900 K": [-621, -424, -244, -119]}}, "conductivity_over_relaxation_time_1e18_per_ohm_m_s": {"300 K": [0.033, 0.33, 2.9, 13], "600 K": [0.026, 0.26, 2.4, 12], "900 K": [0.02, 0.2, 1.8, 10]}, "conductivity_over_relaxation_time_by_axis_1e18_per_ohm_m_s": {"best conducting": {"300 K": [0.063, 0.63, 6.1, 32], "600 K": [0.056, 0.56, 5.4, 28], "900 K": [0.045, 0.45, 4.2, 25]}, "second": {"300 K": [0.024, 0.23, 1.8, 4.4], "600 K": [0.015, 0.15, 1.2, 4.0], "900 K": [0.0098, 0.096, 0.84, 3.5]}, "third": {"300 K": [0.012, 0.12, 0.74, 2.9], "600 K": [0.0067, 0.065, 0.49, 3.2], "900 K": [0.0045, 0.045, 0.39, 2.9]}}, "fermi_level_above_the_conduction_band_bottom_eV": {"300 K": [-0.08, -0.02, 0.07, 0.29], "600 K": [-0.22, -0.1, 0.03, 0.26], "900 K": [-0.4, -0.22, -0.03, 0.23]}, "conductivity_mass_in_electron_masses": {"300 K": [0.85, 0.86, 0.97, 2.2], "600 K": [1.1, 1.1, 1.2, 2.4], "900 K": [1.4, 1.4, 1.5, 2.7]}, "seebeck_mass_in_electron_masses": {"300 K": [0.92, 0.93, 0.94, 0.74], "600 K": [0.91, 0.9, 0.89, 0.85], "900 K": [0.92, 0.92, 0.92, 0.95]}, "highest_power_factor_over_relaxation_time_1e10_W_per_m_K2_s": {"300 K": 4.2, "600 K": 7.9, "900 K": 11}, "doping_at_that_power_factor_per_cm3": {"300 K": 6e+19, "600 K": 1e+20, "900 K": 2e+20}, "seebeck_coefficient_at_that_power_factor_microvolt_per_K": {"300 K": -150, "600 K": -171, "900 K": -177}, "gap_of_these_bands_eV": 2.79}, "structure": {"cell": {"a": 22.39, "b": 3.821, "c": 17.808, "beta": 123.43}, "sites": [["Ta", "4c", 0.0348, -0.001, 0.2861], ["Ta", "4c", 0.0831, 0.0014, 0.6192], ["Ta", "4c", 0.1306, 0.4962, 0.2325], ["Ta", "4c", 0.1339, 0.0076, 0.9549], ["Ta", "4c", 0.2015, 1, 0.5261], ["Ta", "4c", 0.2473, 0.5043, 0.1374], ["W", "2a", 0, 0.7537, 0], ["O", "2b", 0, 0.0017, 0.5], ["O", "4c", 0.0242, 1, 0.6737], ["O", "4c", 0.0341, 0.4984, 0.0986], ["O", "4c", 0.0492, 0.0017, 0.8442], ["O", "4c", 0.0504, 0.4991, 0.2696], ["O", "4c", 0.0721, 0.0049, 0.0132], ["O", "4c", 0.0899, 0.5013, 0.631], ["O", "4c", 0.1058, 0.9982, 0.2309], ["O", "4c", 0.1224, -0.0005, 0.4029], ["O", "4c", 0.1473, 1.0006, 0.5739], ["O", "4c", 0.1493, 0.5053, 0.9905], ["O", "4c", 0.1751, 0.0027, 0.7498], ["O", "4c", 0.1788, 0.5026, 0.1752], ["O", "4c", 0.197, 0.0043, 0.9183], ["O", "4c", 0.2075, 0.4991, 0.3493], ["O", "4c", 0.2218, 0.4998, 0.5188], ["O", "4c", 0.2233, 0.0045, 0.1014]], "relaxed_in": "r²SCAN", "starting_structure": "a guess, made by putting other elements into another crystal's structure, and relaxing or resizing it with learned potentials"}, "ground_state": {"method": "r²SCAN", "program": "dft", "energy_above_hull_meV_per_atom": 0, "magnetic_order": "none"}, "notes_on_the_results": {"notes": ["The bands have a gap of 2.79 eV, against a gap of 2.81 eV without spin–orbit coupling.", "The sums count the calculated bands' states within 1.2 eV of the band edges, with BoltzTraP2's limit on the Fermi function's argument (fd._FD_XMAX) set to 60. For the second set, our script finds the mean squared velocity at each energy in bins of 0.005 meV, on up to eight randomly shifted k-meshes.", "BoltzTraP2 interpolated the bands from 375 k-points that symmetry leaves distinct, and misses further points near the edges by about 2 meV. The crystal's lattice planes lie up to 14.9 Å apart, so each k-point near a band edge was put on a line of 16 across the zone, at right angles to those planes. As a check, the sums were repeated with lines of half as many, and with a Fourier series that is smoother from one line to the next, each time with other random shifts. That changes the given tables of Seebeck coefficients and conductivities by 4% or less, with a coefficient's size taken as at least 86 μV/K and at most 500."]}, "run_times": {"this_property": ["r²SCAN+SOC single point with band energies, 3 runs (46 atoms, 24 k-points): from 1.8 min (bands at 14 k-points) to 3.7 min (bands at 28 k-points) on 16 vCPUs, summing to 7.4 min.", "r²SCAN+SOC single point with band energies, 3 runs (46 atoms, 24 k-points): from 10 min (bands at 103 k-points) to 19 min (bands at 104 k-points) on 16 vCPUs (Intel Xeon), summing to 44 min.", "BoltzTraP2, band interpolation and Boltzmann transport, 3 runs (46 atoms, 50 bands): from 41 s (194 irreducible k-points) to 68 s (375 irreducible k-points) on 4 vCPUs (AMD EPYC), summing to 2.9 min.", "Together these used 14 vCPU-hours."]}}